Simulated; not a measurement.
{"molecule": "Hf(NCO)2", "what": "The cross section and rate for the ionisation of bis(isocyanato)hafnium by electrons, with its polarisability, in the gas", "formula": "C2HfN2O2", "ligands": {"NCO": "isocyanato"}, "about": "Each species is calculated as one molecule in vacuum, in its lowest form found. Molecules are chosen to fill series, and some have never been made.", "series": ["The ions of M(NCO)2, in the gas", "The ions of HfX2, in the gas", "The ions of Hf(NCO)ₙ, in the gas"], "method": {"structure": "The lowest form found of the neutral, a singlet, from starts that the learned potential OrbMol-v2 proposed. It was relaxed in ωB97X-D3(BJ), in PySCF.", "cross_section": "The binary-encounter-Bethe (BEB) model of Kim and Rudd (Phys. Rev. A 50, 3954), a formula with no fitted constant, on the binding and kinetic energies of Hartree–Fock orbitals from PySCF 2.15.1. Those are in def2-TZVP. The level with the largest share (91%) of the orbital that ωB97X-D3(BJ)'s ion lacks is moved to ωB97M-V's vertical ionisation energy, as is any that lies above that, and the others keep Hartree–Fock's energies, which are often too deep. The rates depend strongly on those levels, so they're rougher than the peak. It's the total over all the ions that a collision gives, but leaves out excitation followed by autoionisation. Orbitals of like energies are listed together. Atoms beyond Ne have that basis uncontracted, and SBKJC core potentials, after Huo and Kim (Chem. Phys. Lett. 319, 576). Ionisation from those cores is left out.", "on_G₀W₀'s_levels": "The same sum, on ωB97X-D3(BJ)'s orbitals in that basis, with their binding energies from PySCF's G₀W₀ (density-fitted, by analytic continuation), and with no level moved. Each estimates a band of the photoelectron spectrum, without spin–orbit coupling, though beyond about 20 eV a real band often breaks up into satellites. Levels that DFT puts deeper than 40 eV only keep DFT's energies, and are marked so. A level's make-up is Löwdin's, in the free atoms' orbitals. Each spin has levels of its own, which only roughly stand for the ion's multiplets.", "dipole_and_polarisability": "ωB97M-V without its VV10 term, in PySCF, with all electrons in x2c-TZVPPall and diffuse functions. The polarisability is the electronic part alone, from the dipole in small static fields."}, "checks_against_measurements": ["On 1 measured peak cross section of a transition metal's compound, BEB on Hartree–Fock's levels is off by 0.30 Å² (2.0%), but that is too few to judge. BEB on G₀W₀'s levels is off by 9.7%.", "The rates, and the cross sections away from the peak, aren't checked.", "On 23 measured first photoelectron bands of transition metals' compounds (mostly closed shells), G₀W₀ is off by a mean of 0.25 eV (2.6%) and at most 0.7 eV, which passes the limit of 5% that was set beforehand. Their deeper levels aren't checked.", "On 16 measured polarisabilities (of hydrides, halides, three metallocenes and OsO4), ωB97M-V is off by a mean of 0.31 Å³ (3.6%), which passes the limit of 6% that was set beforehand, as do its trends. It had no case like this one, so this counts as unchecked."], "vertical_ionisation_energy_eV": {"ωB97M-V": 7.77, "PBE0-D3(BJ)": 7.56, "r²SCAN-D4": 7.55, "B2GP-PLYP-D3(BJ)": 7.59, "CCSD(T)": 7.76}, "Hartree–Fock_orbitals_[binding_eV,kinetic_eV,electrons]": [[8.1, 20.9, 2, "moved to the ionisation energy"], [12.2, 48.2, 4], [12.5, 47.7, 4], [17.7, 47.0, 6], [17.7, 52.4, 4], [19.3, 59.2, 2], [20.3, 71.3, 2], [20.7, 62.6, 2], [33.5, 59.6, 4], [40.0, 75.3, 4], [45.9, 43.4, 6], [82.6, 33.2, 2], [310.3, 435.9, 4], [423.7, 601.8, 4], [560.9, 794.4, 4]], "BEB_cross_section_Å²": {"8 eV": 0.0687, "10 eV": 0.704, "12 eV": 1.27, "15 eV": 2.58, "20 eV": 4.72, "30 eV": 8.34, "50 eV": 11.4, "70 eV": 12.4, "100 eV": 12.4, "200 eV": 10.2, "500 eV": 6.26, "1000 eV": 3.87}, "its_peak": {"eV": 83, "Å²": 12.5}, "BEB_rate_coefficient_for_Maxwellian_electrons_m³_per_s": {"kT = 2 eV": {"value": 7.5e-16, "with_the_methods'_highest_and_lowest_ionisation_energies": [7.5e-16, 8.6e-16]}, "kT = 3 eV": {"value": 4.1e-15, "with_the_methods'_highest_and_lowest_ionisation_energies": [4.1e-15, 4.5e-15]}, "kT = 5 eV": {"value": 2e-14, "with_the_methods'_highest_and_lowest_ionisation_energies": [2e-14, 2.1e-14]}, "kT = 10 eV": {"value": 9e-14, "with_the_methods'_highest_and_lowest_ionisation_energies": [9e-14, 9.2e-14]}}, "on_G₀W₀'s_levels": {"G₀W₀_levels_[binding_eV,kinetic_eV,electrons,make-up]": [[7.5, 19.5, 2, "60% Hf 6s, 36% Hf 5d"], [11.4, 51.3, 4, "59% N 2p, 36% O 2p"], [11.7, 50.6, 4, "53% N 2p, 36% O 2p"], [15.5, 58.9, 2, "55% N 2p"], [16.1, 46.5, 8, "42% O 2p, 37% C 2p"], [17.1, 64.3, 2, "50% O 2p, 21% N 2p"], [17.8, 72.6, 2, "60% O 2p, 22% O 2s"], [18.2, 59.0, 2, "35% N 2p, 20% O 2p"], [28.5, 61.2, 4, "44% N 2s, 26% C 2p"], [34.2, 76.6, 4, "56% O 2s"], [42.4, 43.6, 6, "98% Hf 5p", "DFT's"], [74.8, 33.7, 2, "98% Hf 5s", "DFT's"], [283.6, 435.2, 4, "99% C 1s", "DFT's"], [392.6, 601.2, 4, "100% N 1s", "DFT's"], [524.5, 793.7, 4, "100% O 1s", "DFT's"]], "BEB_cross_section_Å²": {"8 eV": 0.156, "10 eV": 0.861, "12 eV": 1.6, "15 eV": 3.15, "20 eV": 5.91, "30 eV": 9.92, "50 eV": 13.3, "70 eV": 14.2, "100 eV": 14.1, "200 eV": 11.6, "500 eV": 7.0, "1000 eV": 4.31}, "its_peak": {"eV": 80, "Å²": 14.3}, "BEB_rate_coefficient_for_Maxwellian_electrons_m³_per_s": {"kT = 2 eV": 9.5e-16, "kT = 3 eV": 5.1e-15, "kT = 5 eV": 2.5e-14, "kT = 10 eV": 1.1e-13}, "agreement": "Its first level, at 7.55 eV, is 2% below ωB97M-V's vertical ionisation energy without its spin–orbit shift. Its peak is 15% above that on Hartree–Fock's levels, and its rate at kT = 3 eV is 25% above theirs."}, "in_ωB97M-V": {"dipole_moment_D": 1.32, "mean_polarisability_Å³": 16.7}, "atoms_in_ωB97X-D3(BJ)_Å": "Hf 0.000 0.000 0.000; O -3.719 -2.251 -0.503; C -2.757 -1.598 -0.452; N -1.763 -0.913 -0.410; O 3.438 -0.163 2.701; C 2.568 -0.037 1.939; N 1.672 0.106 1.142", "run_times": ["ωB97X-D3(BJ) relaxations of a neutral species, with its vibrations, and its single points in four functionals and with spin–orbit coupling, and its ions at that structure, its Hartree–Fock orbitals and its dipole in small fields, in PySCF (7 atoms): 1,261 s on 8 vCPUs (AMD EPYC).", "ωB97X-D3(BJ) single points of a neutral and its cation, with the neutral's Hartree–Fock orbitals and G0W0 levels, in PySCF (7 atoms): 113 s on 8 vCPUs (Intel Xeon)."]}